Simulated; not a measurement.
{"formula": "La3Zn3In2", "space_group": "Cmcm", "property": "optical response and colour of a metal", "method": {"name": "r²SCAN", "program": "dft", "known_error": "In our tests on 21 metals, its reflectance near 633 nm missed the measured one by 4 percentage points in the median, but by 19 to 28 in copper, TiN and AuAl₂, and in an earlier test by 38 in VN."}, "notes": ["The spectrum is that of independent particles, without local fields or spin–orbit coupling. The free electrons' damping isn't calculated, but taken as 0.1 eV. The transitions between bands are smeared by 0.1 eV, and their lifetimes, which would smooth peaks and dips, are left out.", "A reflectance is a flat surface's at normal incidence, and the colour is that of its mirror reflection in daylight. They and ε are means over polarisations. The film is free-standing and has that mean ε, and the sunlight is AM1.5G. The sphere is far smaller than the wavelength, and a value for a range is a mean over photon energy.", "r²SCAN misplaces the f levels of La, so the transitions from or to them are unreliable.", "The lowest plasmon is taken as the first energy at which ε₁ rises through zero with an ε₂ under 2, or under 5 if that zero is sharp. The strongest peak of energy loss can lie far higher. Over 8 eV ε₁ often grazes zero, so the plasmon can be many eV wide, and another zero could have counted. Its energy hasn't been tested against measurement."], "structure": {"cell": {"a": 4.733, "b": 11.248, "c": 15.609}, "sites": [["La", "4c", 0, 0.1168, 0.25], ["La", "8f", 0, 0.4035, 0.1085], ["Zn", "4c", 0, 0.8307, 0.25], ["Zn", "8f", 0, 0.1081, 0.0327], ["In", "8f", 0, 0.3, 0.5982]], "relaxed_in": "r²SCAN", "starting_structure": "a guess, made by putting other elements into a known structure and scaling its cell"}, "values": {"unscreened_plasma_energy_of_free_electrons_eV": 2.31, "least_unscreened_plasma_energy_over_polarisations_eV": 2.06, "polarisation_of_plasmon_and_onset": "along a", "lowest_plasmon_eV": 11.96, "interband_onset_eV": null, "reflectance_percent": {"450 nm": 56, "550 nm": 56, "633 nm": 57, "650 nm": 57}, "permittivity_at_633_nm": {"ε1": -1.7, "ε2": 23}, "interband_ε2": {"0.5 eV": 63, "0.75 eV": 43, "1 eV": 31, "1.25 eV": 30, "1.5 eV": 28, "2 eV": 22, "3 eV": 9.2, "5 eV": 7.8}, "plasmonic_quality_−ε1/ε2_at_633_nm": 0.07, "colour_CIELAB": {"L*": 80, "a*": 0, "b*": 1, "C*": 1}, "sunlight_absorbed_by_an_opaque_piece_percent": 42, "daylight_through_a_10_nm_film_percent": 23, "width_of_hyperbolic_range_eV": 0.0, "absorption_of_a_small_sphere_in_water_um2_per_um3": {"400 to 700 nm": 18, "700 to 1350 nm": 4.9}, "mean_interband_ε2_from_800_to_2500_nm": 37}, "ground_state": {"method": "r²SCAN", "program": "dft", "energy_above_hull_meV_per_atom": 48, "magnetic_order": "none"}, "notes_on_the_results": {"notes": ["The free electrons' plasma energy is 2.31 eV (2.4 along a, 2.1 along b and 2.4 along c). The plasmon is given for light polarised along a, where the crystal conducts best. That polarisation's ε₁ first rises through zero at 0.39 eV, but with an ε₂ of 58 that is too damped to count as a plasmon. The lowest zero that is sharp, or has little loss, is the plasmon at 11.96 eV.", "For light polarised along a, the ε₂ of the transitions between bands is already over 1 at 0.3 eV, the lowest energy that is looked at, so no onset is given. A clear window, in which it stays under 1 just above the plasmon, is looked for only where the plasmon lies under 5 eV.", "At 633 nm, by axis, ε is 0.19 + 21i along a, −2.9 + 25i along b and −2.2 + 22i along c. Depending on the polarisation, it reflects 55% along a, 59% along b and 57% along c, a contrast of 5 points by the unrounded values.", "The absorption of a small sphere of it in water has no strong, clear peak between 0.5 and 5 eV, but rises to 69 μm² per μm³ by 5 eV. The sphere's plasmon needs ε₁ near −3.5 and a small ε₂.", "From 3.15 eV to 4.10 eV, ε₁ is negative for one polarisation and positive for another, and that is the widest of several such stretches. But to count as hyperbolic it has to be larger in size than ε₂ in both, and no such range is 0.05 eV wide. Within that stretch it comes nearest at 3.52 eV, where ε is 1.0 + 10i along a, −1.9 + 9.0i along b and −0.15 + 8.7i along c."]}, "run_times": {"this_property": ["r²SCAN single point with independent-particle optics (16 atoms, 160 k-points, 40-point k-mesh for the optics, 282 bands, k·p interpolation between the k-points): 73 s on 16 vCPUs (AMD EPYC)."]}}